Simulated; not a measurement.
{"formula": "CsNbS4", "space_group": "C2/c", "property": "effective masses", "method": {"name": "r²SCAN+rVV10 without spin–orbit coupling or phonons, as the bare bands' conductivity masses, averaged over each edge's carriers at 300 K", "program": "The DFT code and BoltzTraP2 26.3.1", "known_error": "In our tests against HSE06 with spin–orbit coupling, r²SCAN's mean masses were 8% off for the electrons of 12 semiconductors and 13% off for the holes of nine, which were mostly too light."}, "notes": ["A carrier's mass is the harmonic mean over directions.", "The distance to the next band is the least at one k-point, among the states within 0.1 eV of the edge.", "Values are capped at 50 mₑ. A heavier mass is only rough, and the interpolation's noise can make it far too light.", "Coordinates of k are in the reciprocal axes of the conventional cell.", "The remaining notes are on the crystal's structure and ground state.", "The gap in r²SCAN+rVV10 is typically 20 to 30% too narrow, by our tests."], "values": {"electron_mass_mₑ": 1.1, "electron_masses_by_direction_mₑ": {"at 7° from the normal to the ab plane": 0.45, "at 7° from a": 2.8, "along b": 19}, "electron_density_of_states_mass_mₑ": 2.2, "effective_density_of_conduction_states_at_300_K_per_cm3": 8e+19, "conduction_bottom_at": "zone-boundary point k = (0, 1, 0)", "distance_to_the_next_conduction_band_eV": 0.96, "hole_mass_mₑ": 2.8, "hole_masses_by_direction_mₑ": {"along c": 0.97, "along a": 30, "along b": "over 50"}, "hole_density_of_states_mass_mₑ": 7.3, "effective_density_of_valence_states_at_300_K_per_cm3": 5e+20, "valence_top_at": "near k = (0.6, 0.02, −0.05)", "distance_to_the_next_valence_band_eV": 0.03}, "structure": {"cell": {"a": 8.286, "b": 14.267, "c": 6.572, "beta": 89.56}, "sites": [["Cs", "4e", 0, 0.1325, 0.25], ["Nb", "4e", 0, 0.5542, 0.25], ["S", "8f", 0.0853, 0.2943, 0.8634], ["S", "8f", 0.1971, 0.4928, 0.0276]], "relaxed_in": "r²SCAN+rVV10", "starting_structure": "a calculated one from the Alexandria database"}, "ground_state": {"method": "r²SCAN+rVV10", "program": "dft", "energy_above_hull_meV_per_atom": 71, "magnetic_order": "none"}, "notes_on_the_results": {"notes": ["Holes, whose edge lies at a point near k = (0.6, 0.02, −0.05): 0.97 mₑ along c, 29.8 along a and 56 along b, with a harmonic mean of 2.76. Their density-of-states mass, with all bands and valleys, is 7.35 mₑ. At the edge's own wavevector, the next band lies 0.20 eV lower. Among the states within 0.1 eV of the edge, that vertical distance falls to about 0.03 eV."]}, "run_times": {"this_property": ["r²SCAN+rVV10 single point with band energies, 6 runs (12 atoms, 36 k-points): from 3 s (bands at 26 k-points) to 19 s (bands at 276 k-points) on 16 vCPUs, summing to 67 s.", "r²SCAN+rVV10 single point with band energies (12 atoms, 36 k-points, bands at 1 k-point): 8 s on 4 vCPUs (Intel Xeon).", "BoltzTraP2, band interpolation and Boltzmann transport (12 atoms, 5 bands, 579 irreducible k-points): 20 s on 4 vCPUs (AMD EPYC).", "Together these used 20 vCPU-minutes."]}}